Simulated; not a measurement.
{"conductor": "Ni (fcc)", "space_group": "Fm-3m (225)", "shape": "a free-standing (111) film", "atoms_in_the_bare_cut's_repeat": "Ni2", "nominal_thickness_nm_at_PBEsol's_lattice": 0.4, "series": ["The (111) films of Ni (fcc)"], "about": "The ballistic conductance counts the channels that are open along the current, with the atoms at rest. It's the most that this perfect periodic structure could pass, with ideal contacts, and isn't a resistivity: a real line conducts far less once it's longer than a mean free path, and roughness can scatter its surface's states most.", "method": "Plane-wave PAW DFT in VASP, in PBEsol, r²SCAN and RPBE, at 450 eV, with the datasets Ni, about 15 Å of vacuum and no dipole correction. The structure is PBEsol's, and in r²SCAN and RPBE it's scaled evenly to that method's own bulk volume, without being relaxed again. The self-consistent run, which gives the work function, has a Gaussian smearing of 0.06 eV, and k-points that span 60 Å or more. In its fixed potential we took the bands and their slopes at 1652 k-points in PBEsol, on a mesh that is 3 times as fine near the Fermi level. Our own script then continued each level linearly across its cell of that mesh, found the chemical potential at 300 K, and averaged the number of open channels over the electrons' energies. The bulk's values are calculated likewise, along the same direction. The nominal thickness is that of a layer that holds the conductor's atoms at the bulk's mean volume for an atom. The excess energy is at 0 K, over as much of the bulk crystal as its atoms make. 1 fΩ m² is 10⁻¹⁵ Ω m², and one quantum is 77.5 µS.", "structure_found_by": "It's a flat cut through the crystal. It keeps PBEsol's bulk lattice along its plane, in the shortest repeat. PBEsol relaxed all its atoms, both as cut and from a shaken start with no symmetry. The shaken one ended no lower, to within 3 meV, so PBEsol then relaxed the other. Longer repeats and other packings weren't searched, so it needn't be the lowest form, and a real film might reconstruct or break up. PBEsol's relaxation has 0.1 eV of smearing, and k-points that span 40 Å or more. With those it also tried a start with parallel moments and one with mixed signs. As in the bulk, it was relaxed with moments, and the lowest state was kept. The other methods start from its moments. Each method's final run also started from larger moments, whose state is taken, with no further relaxation, if it's over 3 meV lower. Another magnetic order may be lower still.", "tests": "Our sums gave free electrons' exact conductance within 1% in one, two and three dimensions, but they can miscount at a node or a small gap, usually upwards, unless the mesh there is very fine. Several metals' bulk conductances are within about 1% of those that a second code, our DFT code, gave by another method, and CoSi's and CuAl2's within 3%. A finer mesh moved most tested bulks' by at most about 1%. In seven films, of Cu, Ru, Mo, NiAl, MoP, CoSi and NbAs, a cutoff of 600 eV, 5 Å more vacuum, denser k-points or a finer mesh for the bands moved r²SCAN's conductance by at most 1.1%, its excess energy by 0.4% and its work function by 0.03 eV (0.7%). ", "lab_check": "The conductance hasn't been checked against measurements. The work functions missed our check, on 24 clean faces of ten elements, in films of 1.5 nm or more, against Derry, Kern and Worth's recommended values (as arXiv:1902.07811 quotes them). On average r²SCAN's were 0.28 eV (5.9%) off, PBEsol's 0.20 eV (4.2%) and RPBE's 0.41 eV (8.7%), mostly too low, where our mark was 5%. Their changes between faces were 38 to 43% off, against a mark of 35%, though about 89% had the right sign.", "results": {"PBEsol": {"ballistic_conductance_along": {"[10-1]": {"in_quanta_of_2e2_over_h_per_nm_of_width": 8.82, "per_area_of_the_cross_section_per_fOhm_m2": 1.71, "the_bulk's_per_fOhm_m2": 1.9, "over_the_bulk's": 0.898, "quanta_with_the_chemical_potential_shifted_by_eV": {"-0.2": 9.41, "-0.1": 9.3, "+0.1": 9.72, "+0.2": 9.88}, "percent_in_the_up_spin": 34, "conductivity_over_the_bulk's_if_all_states_had_one_lifetime": 0.962}, "[1-21]": {"in_quanta_of_2e2_over_h_per_nm_of_width": 8.39, "per_area_of_the_cross_section_per_fOhm_m2": 1.63, "the_bulk's_per_fOhm_m2": 1.9, "over_the_bulk's": 0.857, "quanta_with_the_chemical_potential_shifted_by_eV": {"-0.2": 9.06, "-0.1": 8.93, "+0.1": 9.31, "+0.2": 9.52}, "percent_in_the_up_spin": 33, "conductivity_over_the_bulk's_if_all_states_had_one_lifetime": 0.962}}, "density_of_states_at_the_chemical_potential_per_eV_and_atom_of_the_conductor": 1.76, "the_bulk's_density_of_states": 1.67, "work_function_eV": 5.19, "excess_energy_eV_per_atom": 0.735, "excess_energy_per_nominal_surface_J_m2": 2.27, "moments_in_the_atoms'_spheres_muB": {"least": 0.69, "most": 0.69, "sum": 1.38}}, "r²SCAN": {"lengths_scaled_by": 1.0049, "ballistic_conductance_along": {"[10-1]": {"in_quanta_of_2e2_over_h_per_nm_of_width": 8.26, "per_area_of_the_cross_section_per_fOhm_m2": 1.59, "the_bulk's_per_fOhm_m2": 1.7, "over_the_bulk's": 0.939, "quanta_with_the_chemical_potential_shifted_by_eV": {"-0.2": 7.19, "-0.1": 7.63, "+0.1": 8.93, "+0.2": 9.58}, "percent_in_the_up_spin": 38, "conductivity_over_the_bulk's_if_all_states_had_one_lifetime": 1.04}, "[1-21]": {"in_quanta_of_2e2_over_h_per_nm_of_width": 7.86, "per_area_of_the_cross_section_per_fOhm_m2": 1.52, "the_bulk's_per_fOhm_m2": 1.68, "over_the_bulk's": 0.903, "quanta_with_the_chemical_potential_shifted_by_eV": {"-0.2": 6.96, "-0.1": 7.35, "+0.1": 8.4, "+0.2": 9.03}, "percent_in_the_up_spin": 38, "conductivity_over_the_bulk's_if_all_states_had_one_lifetime": 1.04}}, "density_of_states_at_the_chemical_potential_per_eV_and_atom_of_the_conductor": 1.12, "the_bulk's_density_of_states": 1.2, "work_function_eV": 5.01, "excess_energy_eV_per_atom": 0.694, "excess_energy_per_nominal_surface_J_m2": 2.12, "moments_in_the_atoms'_spheres_muB": {"least": 0.84, "most": 0.84, "sum": 1.68}}, "RPBE": {"lengths_scaled_by": 1.026, "ballistic_conductance_along": {"[10-1]": {"in_quanta_of_2e2_over_h_per_nm_of_width": 8.27, "per_area_of_the_cross_section_per_fOhm_m2": 1.56, "the_bulk's_per_fOhm_m2": 1.74, "over_the_bulk's": 0.896, "quanta_with_the_chemical_potential_shifted_by_eV": {"-0.2": 8.8, "-0.1": 8.5, "+0.1": 9.31, "+0.2": 9.55}, "percent_in_the_up_spin": 36, "conductivity_over_the_bulk's_if_all_states_had_one_lifetime": 1.01}, "[1-21]": {"in_quanta_of_2e2_over_h_per_nm_of_width": 7.84, "per_area_of_the_cross_section_per_fOhm_m2": 1.48, "the_bulk's_per_fOhm_m2": 1.73, "over_the_bulk's": 0.855, "quanta_with_the_chemical_potential_shifted_by_eV": {"-0.2": 8.45, "-0.1": 8.15, "+0.1": 8.91, "+0.2": 9.16}, "percent_in_the_up_spin": 35, "conductivity_over_the_bulk's_if_all_states_had_one_lifetime": 1.01}}, "density_of_states_at_the_chemical_potential_per_eV_and_atom_of_the_conductor": 1.65, "the_bulk's_density_of_states": 1.73, "work_function_eV": 4.84, "excess_energy_eV_per_atom": 0.567, "excess_energy_per_nominal_surface_J_m2": 1.66, "moments_in_the_atoms'_spheres_muB": {"least": 0.73, "most": 0.73, "sum": 1.46}}}, "agreement_on_the_conductance_per_area": {"[10-1]": {"range_across_methods_as_percent_of_their_mean": 9, "it_is": "below the bulk's in every method"}, "[1-21]": {"range_across_methods_as_percent_of_their_mean": 9, "it_is": "below the bulk's in every method"}}, "inside_the_film": {"about": "In PBEsol. The shares of the conductance along [10-1] weigh each state by its projections on the atoms' spheres, which favour d orbitals.", "layers": 2, "spacings_of_the_top_layers_in_the_bulk_and_here_A": [[1.999, 1.944]], "percent_of_the_conductance_by_layer_from_the_top": [["Ni", 50.0], ["Ni", 50.0]]}, "structure_in_PBEsol": {"repeat_A": [[2.4478, 0.0, 0.0], [1.2239, 2.1198, 0.0]], "currents'_directions": {"[10-1]": [1.0, 0.0, 0.0], "[1-21]": [0.0, -1.0, 0.0]}, "atoms_A": [["Ni", 1.224, 0.707, 7.528], ["Ni", 0.0, 0.0, 9.472]], "their_moments_muB": [0.71, 0.71]}, "run_times": ["PBEsol relaxation of a bulk crystal, in VASP, 2 runs (1 atoms): 11 to 24 s each on 16 vCPUs (AMD EPYC, Intel Xeon).", "PBEsol bands of a bulk crystal, in VASP (1 atoms): 44 s on 16 vCPUs (AMD EPYC).", "r²SCAN relaxation of a bulk crystal, in VASP, 2 runs (1 atoms): 54 to 55 s each on 16 vCPUs (AMD EPYC, Intel Xeon).", "r²SCAN bands of a bulk crystal, in VASP (1 atoms): 229 s on 16 vCPUs (AMD EPYC).", "RPBE relaxation of a bulk crystal, in VASP, 2 runs (1 atoms): 16 to 18 s each on 16 vCPUs (AMD EPYC, Intel Xeon).", "RPBE bands of a bulk crystal, in VASP (1 atoms): 101 s on 16 vCPUs (AMD EPYC).", "PBEsol relaxation of a film, in VASP, 3 runs (2 atoms): 33 to 87 s each on 16 vCPUs (AMD EPYC, Intel Xeon).", "PBEsol single point of a film, in VASP, 3 runs (2 atoms): 27 to 33 s each on 16 vCPUs (AMD EPYC).", "PBEsol bands of a film, in VASP (2 atoms): 447 s on 16 vCPUs (AMD EPYC).", "PBEsol single point of a bulk crystal, in VASP (1 atoms): 68 s on 16 vCPUs (AMD EPYC).", "r²SCAN bands of a film, in VASP (2 atoms): 1,066 s on 16 vCPUs (AMD EPYC).", "r²SCAN single point of a film, in VASP (2 atoms): 116 s on 16 vCPUs (Intel Xeon).", "r²SCAN single point of a bulk crystal, in VASP (1 atoms): 268 s on 16 vCPUs (AMD EPYC).", "RPBE bands of a film, in VASP (2 atoms): 252 s on 16 vCPUs (Intel Xeon).", "RPBE single point of a film, in VASP (2 atoms): 31 s on 16 vCPUs (Intel Xeon).", "RPBE single point of a bulk crystal, in VASP (1 atoms): 100 s on 16 vCPUs (AMD EPYC)."]}